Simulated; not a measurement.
{"formula": "NiAuAs2", "space_group": "P-3m1", "property": "optical response and colour of a metal", "method": {"name": "r²SCAN", "program": "dft", "known_error": "In our tests on 21 metals, its reflectance near 633 nm missed the measured one by 4 percentage points in the median, but by 19 to 28 in copper, TiN and AuAl₂, and in an earlier test by 38 in VN."}, "notes": ["The spectrum is that of independent particles, without local fields or spin–orbit coupling. The free electrons' damping isn't calculated, but taken as 0.1 eV. The transitions between bands are smeared by 0.1 eV, and their lifetimes, which would smooth peaks and dips, are left out.", "A reflectance is a flat surface's at normal incidence, and the colour is that of its mirror reflection in daylight. They and ε are means over polarisations. The film is free-standing and has that mean ε, and the sunlight is AM1.5G. The sphere is far smaller than the wavelength, and a value for a range is a mean over photon energy.", "r²SCAN puts the filled d bands of Au too high, so any transitions from them begin too low, in a true metal by some tenths of an eV.", "The lowest plasmon is taken as the first energy at which ε₁ rises through zero with an ε₂ under 2, or under 5 if that zero is sharp. The strongest peak of energy loss can lie far higher. Over 8 eV ε₁ often grazes zero, so the plasmon can be many eV wide, and another zero could have counted. Its energy hasn't been tested against measurement."], "structure": {"cell": {"a": 3.842, "c": 5.323}, "sites": [["Ni", "1a", 0, 0, 0], ["Au", "1b", 0, 0, 0.5], ["As", "2d", "1/3", "2/3", 0.1915]], "relaxed_in": "r²SCAN", "starting_structure": "a guess, made by putting other elements into a structure that a learned potential had relaxed, and scaling its cell"}, "values": {"unscreened_plasma_energy_of_free_electrons_eV": 5.76, "least_unscreened_plasma_energy_over_polarisations_eV": 4.78, "polarisation_of_plasmon_and_onset": "across c", "lowest_plasmon_eV": 17.22, "interband_onset_eV": null, "reflectance_percent": {"450 nm": 58, "550 nm": 61, "633 nm": 66, "650 nm": 67}, "permittivity_at_633_nm": {"ε1": -11, "ε2": 24}, "interband_ε2": {"0.5 eV": 38, "0.75 eV": 50, "1 eV": 40, "1.25 eV": 42, "1.5 eV": 41, "2 eV": 22, "3 eV": 15, "5 eV": 6.9}, "plasmonic_quality_−ε1/ε2_at_633_nm": 0.47, "colour_CIELAB": {"L*": 83, "a*": 1, "b*": 3, "C*": 3}, "sunlight_absorbed_by_an_opaque_piece_percent": 34, "daylight_through_a_10_nm_film_percent": 20, "width_of_hyperbolic_range_eV": 0.0, "absorption_of_a_small_sphere_in_water_um2_per_um3": {"400 to 700 nm": 14, "700 to 1350 nm": 3.4}, "mean_interband_ε2_from_800_to_2500_nm": 43}, "ground_state": {"method": "r²SCAN", "program": "dft", "energy_above_hull_meV_per_atom": 129, "magnetic_order": "none"}, "notes_on_the_results": {"notes": ["The free electrons' plasma energy is 5.76 eV (6.2 across c and 4.8 along c). The plasmon is given for light polarised across c, where the crystal conducts best. That polarisation's ε₁ first rises through zero at 10.57 eV, but with an ε₂ of 2.4 that is too damped to count as a plasmon. With such a loss a zero counts only if its width is under a fifth of its energy, and this one's width is 2.44 eV. The lowest zero that is sharp, or has little loss, is the plasmon at 17.22 eV.", "Up to 8 eV, the mean ε₂ of the transitions between bands has a local peak of 50 at 0.8 eV. For light polarised across c, the ε₂ of the transitions between bands is already over 1 at 0.3 eV, the lowest energy that is looked at, so no onset is given. A clear window, in which it stays under 1 just above the plasmon, is looked for only where the plasmon lies under 5 eV.", "The absorption of a small sphere of it in water has no strong, clear peak between 0.5 and 5 eV, but rises to 80 μm² per μm³ by 5 eV. The sphere's plasmon needs ε₁ near −3.5 and a small ε₂.", "From 0.90 eV to 1.45 eV, ε₁ is negative for one polarisation and positive for another. But to count as hyperbolic it has to be larger in size than ε₂ in both, and no such range is 0.05 eV wide. Within that stretch it comes nearest at 1.10 eV, where ε is −13 + 43i across c and 12 + 38i along c."]}, "run_times": {"this_property": ["r²SCAN single point with independent-particle optics (4 atoms, 972 k-points, 60 bands, k·p interpolation between the k-points): 39 s on 4 vCPUs (AMD EPYC)."]}}